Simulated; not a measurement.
{"formula": "Sr3Fe2O6", "space_group": "I4/mmm", "property": "relaxed structure and formation energy", "method": {"name": "r²SCAN+U (U = 2.5 eV on Fe)", "program": "dft", "known_error": "On oxides and halides with a U in our tests, it missed measured formation enthalpies by 0.03 eV per atom and volumes by 1% on average. Its competing phases and elements may have used any of our builds. Put on one zero, their energies agreed within 0.13 meV per atom in nine of ten, but about one magnetic run in fifty ended in another state."}, "notes": ["A learned potential took the relaxation's first steps, and DFT finished it. No distortion of lower symmetry was looked for, except any that an order of spins or orbitals brings, so the crystal may be unstable against one.", "The hull is built from a list of measured and predicted phases of these elements, in the same method. Most of those were relaxed by a learned potential and then loosely by DFT, which in a few left the potential's cell as it was.", "The energies of the metals with a U, and of O₂, F₂ and Cl₂, each have a shift that is fitted to measured formation enthalpies.", "A label such as Sr1 counts that element's sites, in the structure's order.", "The formation energy is relative to fcc Sr (ferromagnetic in r²SCAN, unlike the real metal; the moments lower that metal by about 8 meV per Sr atom), Fe's fitted energy and O₂'s fitted energy.", "Its gap is called direct or indirect in the zone of the magnetic cell, which is twice as large as the crystal's primitive cell and folds its bands.", "In our tests on oxides, the gap in r²SCAN with a U missed measured ones by 0.5 eV on average, and was about as often too wide as too narrow.", "r²SCAN+U can choose the wrong magnetic order, or give one to a crystal that really has none."], "caution": "Some of these results are doubtful; see the notes after them.", "values": {"formation_energy_eV_per_atom": -2.55, "energy_above_hull_meV_per_atom": 0, "band_gap_eV": 2.31, "gap_is_direct": false, "least_direct_gap_eV": 2.47, "density_g_per_cm3": 5.14, "volume_Å3_per_atom": 13.83, "magnetic_order": "antiferromagnetic", "kind_of_order_is_decided_in_this_method": true, "net_moment_μB_per_formula_unit": 0.0, "dimensions_of_bonding": 3, "is_polar": false, "nearest_neighbours_Å": {"Fe–O": 1.89, "Sr–O": 2.46}, "neighbours": {"Sr1": "8 O at 2.58 Å [SrO₈ cube]", "Sr2": "9 O (1 at 2.46, 4 at 2.74 and 4 at 2.78 Å)", "Fe": "5 O (1 at 1.89 and 4 at 1.98 Å) [FeO₅ square pyramid]", "O1": "1 Fe at 1.89 Å and 5 Sr (1 at 2.46 and 4 at 2.78 Å)", "O2": "2 Fe at 1.98 Å (159° apart) and 4 Sr (2 at 2.58 and 2 at 2.74 Å)"}, "shortest_distances_of_other_pairs_Å": {"Sr–Fe": 3.17, "Sr–Sr": 3.61, "Fe–Fe": 3.9}, "lowest_mixture_of_other_formulas": [{"formula": "Sr2Fe2O5", "space_group": "Ima2", "share_of_atoms": 0.818, "formation_energy_eV_per_atom": -2.415}, {"formula": "SrO", "space_group": "Fm-3m", "share_of_atoms": 0.182, "formation_energy_eV_per_atom": -3.05, "structure_is_from": "the Materials Project"}], "energy_above_that_mixture_meV_per_atom": -19}, "measured": ["The measured magnetic order is antiferromagnetic, by neutron diffraction, on a single crystal (Peets et al., arXiv:1302.1815, 2013).", "A real order can be non-collinear, or repeat over a longer distance than any of the few arrangements that are calculated.", "Measured: formation enthalpy -684.6 kcal/mol (298 K)."], "structure": {"cell": {"a": 3.899, "c": 20.017}, "sites": [["Sr", "2a", 0, 0, 0], ["Sr", "4e", 0, 0, 0.1805], ["Fe", "4e", 0, 0, 0.3977], ["O", "4e", 0, 0, 0.3033], ["O", "8g", 0, 0.5, 0.0843]], "relaxed_in": "r²SCAN+U (U = 2.5 eV on Fe)", "before_relaxation": {"source": "a calculated one from the Materials Project", "space_group": "I4/mmm", "cell": {"a": 3.892, "c": 20.004}, "sites": [["Sr", "2a", 0, 0, 0], ["Sr", "4e", 0, 0, 0.1801], ["Fe", "4e", 0, 0, 0.3988], ["O", "4e", 0, 0, 0.304], ["O", "8g", 0, 0.5, 0.085]]}}, "notes_on_the_results": {"notes": ["Through its 8 O, Sr1 shares faces with 2 Sr, edges with 4 Sr and 8 Fe, and corners with 8 Sr. Through its 9 O, Sr2 shares faces with 5 Sr and 4 Fe, edges with 4 Sr, and corners with 8 Sr and 1 Fe. Through its 5 O, Fe shares faces with 4 Sr, edges with 4 Sr, and corners with 1 Sr and 4 Fe (Fe–O–Fe 159°).", "Learned potentials relaxed some other structures of this formula and put them higher, and DFT didn't calculate them, so one may still be lower. The nearest is in space group R-3c, and is estimated to lie about 50 meV per atom higher.", "The relaxed crystal is itself among the listed phases, one from the Materials Project, and the Materials Project or the COD lists a sample in its space group.", "Occupations of the d shells' natural orbitals, out of 1 for each spin, with U = 2.5 eV on Fe: Fe, majority 1.00 × 3, 0.98 × 2 and minority 0.28, 0.25, 0.15 × 2, 0.11."]}, "run_times": {"relaxation_and_ground_state": ["r²SCAN+U single point, 15 runs (spin-polarised): from 4 s (11 atoms, 64 k-points) to 80 s (22 atoms, 64 k-points, light settings) on 4 vCPUs, summing to 5.7 min.", "r²SCAN+U search for the lowest filling of the orbitals (11 atoms, 25 k-points, spin-polarised, light settings): 14 s on 4 vCPUs (Intel Xeon).", "r²SCAN+U relaxation, 2 runs (spin-polarised, 6 steps): 28 s (22 atoms, 32 k-points) and 57 s (11 atoms, 128 k-points) on 4 vCPUs.", "r²SCAN+U single point (11 atoms, 128 k-points, light settings): 9 s on 4 vCPUs (AMD EPYC).", "r²SCAN+U single point with band energies, 2 runs (22 atoms, 128 k-points, spin-polarised): 48 s (bands at 56 k-points) and 2.6 min (bands at 30 k-points) on 4 vCPUs (Intel Xeon).", "Together these used 43 vCPU-minutes."]}}